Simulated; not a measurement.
{"material": "amorphous Si₇₃Al₂₇ oxide", "nominal_atomic_percent": {"Al": 9.42, "O": 65.1, "Si": 25.48}, "how_its_cells_were_made": "The learned potential PET-MAD-S 1.6 cooled 6 melts of about 102 atoms (starting temperature 4300 to 4500 K) at 94 to 99 K/ps, with its pressure corrected to DFT's, to 45% of their starting temperature, and then to 300 K in a few ps. VASP, in r²SCAN+rVV10 without spin, then relaxed each glass's atoms and volume at 0 K. Springs kept the hot anions from pairing. So fast a quench leaves more disorder than a real glass has, and the composition may really crystallise or unmix.", "cell": "Number 5 of 6. One cell's values scatter about the glass's.", "atoms_in_the_cell": {"Al": 10, "O": 65, "Si": 25}, "structure": {"method": "A learned potential's quench, last relaxed in r²SCAN+rVV10 by our DFT code.", "cubic_cell_side_angstrom": 11.329, "positions_angstrom": {"Al": [[6.15, 6.25, 7.51], [6.56, 1.16, 9.48], [0.42, 5.36, 0.64], [9.98, 4.39, 10.05], [4.97, 5.09, 2.12], [10.6, 1.24, 5.22], [6.45, 6.03, 0.33], [3.36, 2.29, 7.53], [8.78, 5.37, 7.74], [0.27, 3.61, 3.44]], "O": [[3.02, 1.38, 3.4], [9.7, 0.86, 3.44], [3.13, 2.48, 5.83], [2.01, 9.39, 0.3], [2.08, 3.83, 3.87], [1.1, 6.87, 0.31], [9.66, 3.83, 8.3], [4.66, 9.16, 0.62], [3.7, 10.58, 9.98], [7.52, 2.17, 8.08], [0.76, 5.08, 2.35], [4.08, 9.49, 7.54], [9.89, 1.48, 9.21], [10.05, 5.05, 0.58], [3.11, 3.47, 10.77], [8.77, 3.02, 2.07], [2.97, 8.8, 5.18], [9.04, 8.57, 9.77], [7.56, 5.23, 1.36], [9.35, 5.98, 9.38], [9.82, 9.46, 3.47], [5.89, 5.95, 5.84], [4.44, 2.51, 1.49], [3.31, 0.61, 7.81], [3.42, 0.09, 1.15], [9.81, 1.05, 0.66], [7.53, 10.74, 4.36], [0.88, 8.44, 3.48], [11.04, 11.0, 5.61], [5.43, 0.43, 2.84], [5.87, 9.13, 2.95], [0.55, 4.27, 10.42], [0.38, 8.47, 9.7], [9.49, 5.76, 6.27], [0.69, 2.1, 4.64], [2.67, 7.31, 7.31], [10.32, 9.83, 7.89], [2.93, 7.75, 9.9], [5.55, 2.24, 10.41], [3.29, 5.27, 1.96], [5.3, 4.62, 0.37], [5.48, 4.53, 3.63], [8.59, 3.54, 10.77], [10.37, 10.61, 10.42], [2.0, 2.94, 8.43], [7.07, 4.69, 7.92], [10.31, 4.23, 4.32], [7.84, 0.43, 10.36], [6.71, 3.42, 5.72], [5.77, 11.3, 8.55], [7.91, 5.3, 4.23], [7.69, 7.06, 7.93], [2.3, 6.4, 4.2], [10.04, 6.84, 3.88], [3.42, 8.19, 2.69], [7.87, 10.73, 2.03], [0.0, 2.51, 2.14], [4.84, 6.47, 8.57], [1.46, 9.67, 7.11], [5.48, 6.83, 1.64], [4.99, 2.98, 7.78], [7.07, 7.02, 10.47], [2.45, 5.4, 9.07], [9.65, 1.91, 6.48], [10.88, 8.44, 5.73]], "Si": [[8.67, 4.18, 0.93], [2.38, 8.01, 3.91], [8.26, 7.24, 9.46], [9.24, 2.28, 7.97], [2.22, 5.26, 3.09], [6.46, 3.27, 7.31], [1.58, 8.1, 10.74], [6.53, 10.61, 3.03], [2.03, 3.97, 9.63], [4.24, 10.85, 8.46], [3.27, 6.73, 8.7], [9.44, 5.53, 4.69], [2.81, 8.84, 6.8], [10.41, 9.36, 9.43], [3.44, 10.14, 0.14], [9.4, 0.57, 10.5], [4.86, 8.33, 1.98], [2.33, 2.31, 4.53], [9.9, 1.86, 2.02], [6.48, 4.82, 4.84], [4.61, 3.15, 11.3], [11.27, 9.76, 6.59], [8.84, 10.71, 3.36], [4.08, 1.1, 2.21], [10.72, 8.27, 4.14]]}}, "density": {"method": "The volume that VASP's r²SCAN+rVV10 gave after the learned potential's quench.", "known_error": "It was 4% from the measured density (root mean square) in 45 oxide glasses and dense films.", "g_per_cm3": 2.3}, "thermal_conductivity": {"method": "Calculated by the harmonic theory of Allen and Feldman, in r²SCAN+rVV10 without spin, by our plane-wave PAW DFT code. That relaxed the cell's atoms again at its volume, to 0.003 eV/Å, and found its force constants by perturbation theory, at 500 eV and Γ. They were interpolated to 4×4×4 wavevectors, with the long-ranged forces of the Born charges. A mode's diffusivity sums its couplings to the others by the heat flux, and we gave that sum's delta function a Gaussian's standard deviation of 1.5 meV, which is four spacings of the lower half of the modes. The modes have Bose–Einstein statistics, and the structure is frozen at every temperature. Anharmonicity, the long free paths of sound waves, any electrons' heat and a film's interfaces are left out.", "known_error": "It usually reads low, and it failed its check on films. For about 55 bulk oxide glasses at room temperature, it gave a median 0.8 of the measured value, and 0.65 to 1.1 for eight in ten. About a quarter of those were measured as diffusivities, which we multiplied by our own heat capacities. For 19 oxide and nitride films the median was 0.8 too, but that range was 0.5 to 1.6, and it predicted the changes between one laboratory's films no better than assuming none. In–Zn and In–Ga–Zn oxides read 0.45 to 0.75, and no oxide of Hf or Zr could be checked. Other temperatures are nearly unchecked, and the cold values can be much lower still, as Si₃N₄'s was at 100 K.", "at_300_k_w_per_m_k": 0.929, "along_x_y_and_z_at_300_k_w_per_m_k": [0.968, 0.941, 0.878], "by_temperature_w_per_m_k": {"100 K": 0.453, "150 K": 0.637, "200 K": 0.766, "250 K": 0.859, "300 K": 0.929, "400 K": 1.02, "500 K": 1.08, "600 K": 1.12}}, "dielectric_response": {"method": "Perturbation theory in r²SCAN+rVV10 by our DFT code, on a shifted 2×2×2 mesh, with the ions' part from the harmonic modes at Γ. One soft mode can dominate that part in a cell.", "known_error": "These weren't themselves checked against measurements. In 356 oxide cells both constants were a median 2% above those of a method in VASP, whose static constant erred by about 25% against measured oxides. That one was 1.6 to 1.8 times too high for five of nine films with much La or Zr, and only 0.4 to 0.6 of the four highest measured constants, those of Nb₂O₅, SrTa₂O₆, LaLuO₃ and a bismuth borate.", "electronic_dielectric_constant": 2.21, "static_dielectric_constant": 4.27, "mean_born_charges_e": {"Al": 2.67, "O": -1.63, "Si": 3.17}}, "run_times": ["r²SCAN+rVV10 relaxation, perturbation theory with a field and Allen–Feldman sums in our DFT code (100 atoms): 471 s on 16 vCPUs (AMD EPYC)."]}